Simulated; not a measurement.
{"formula": "SrSnF4", "space_group": "P4/mmm", "property": "spin–orbit splittings at the band edges", "method": {"name": "r²SCAN with spin–orbit coupling", "program": "dft", "known_error": "In our tests on 11 semiconductors with no atom heavier than tellurium, r²SCAN's split-off energies were typically 5% under the measured ones (in Carrier and Wei, arXiv:cond-mat/0403409), while its gaps are usually too narrow, and its spin splittings have had only one test against measurement (Sakano et al., arXiv:1205.3005)."}, "notes": ["The bands, and so the gap, were made self-consistent with spin–orbit coupling, with no atom moved.", "The crystal has an inversion, which with time reversal keeps every level twofold, so no band's spins are split.", "The remaining notes are on the crystal's structure and ground state.", "The gap of a halide in r²SCAN is typically 25 to 35% too narrow, by our tests."], "caution": "The crystal's structure or ground state is in some doubt; see the notes after the results.", "values": {"r²SCAN_gap_without_the_coupling_eV": 3.33, "r²SCAN_gap_with_the_coupling_eV": 3.3, "valence_top_at": "A", "conduction_bottom_at": "Z", "valence_spin_splitting_meV": 0, "valence_spin_splitting_coefficient_α_eV_Å": 0, "conduction_spin_splitting_meV": 0, "conduction_spin_splitting_coefficient_α_eV_Å": 0}, "structure": {"cell": {"a": 4.107, "c": 5.799}, "sites": [["Sr", "1a", 0, 0, 0], ["Sn", "1d", 0.5, 0.5, 0.5], ["F", "4i", 0, 0.5, 0.2484]], "relaxed_in": "r²SCAN", "starting_structure": "a calculated one from the Alexandria database"}, "ground_state": {"method": "r²SCAN", "program": "dft", "energy_above_hull_meV_per_atom": 80, "magnetic_order": "none"}, "notes_on_the_results": {"notes": ["Without the coupling, neither edge is a threefold level that lies clear of the other bands, so no split-off energy is given.", "The remaining notes are on the crystal's structure and ground state.", "Another structure of this formula, one built by analogy with a form of BaSnF₄, in space group P4/nmm, lies 53 meV per atom below the crystal."]}, "run_times": {"this_property": ["r²SCAN+SOC single point with band energies (6 atoms, 96 k-points, with a search for the band edges over many further k-points): 6 s on 16 vCPUs (AMD EPYC)."]}}